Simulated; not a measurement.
{"formula": "Ca2MgPt2", "space_group": "Immm", "property": "plasma frequency and Fermi velocity", "method": {"name": "r²SCAN", "program": "The DFT code and BoltzTraP2 26.3.1", "known_error": "In our tests on 28 metals, its plasma frequencies missed the measured ones by 13% in the median and were mostly too high, most of all in the magnets Fe and FeSn, at 1.7 and 2.6 times the measured."}, "notes": ["BoltzTraP2 interpolated the bands from 298 irreducible k-points. The sums over the Fermi surface are at 300 K, without spin–orbit coupling. The plasma frequency is Drude's, unscreened. All electrons are taken to have one mean free path λ, which isn't calculated. Correlations that make electrons heavier are left out."], "structure": {"cell": {"a": 4.303, "b": 5.826, "c": 8.768}, "sites": [["Ca", "4i", 0, 0, 0.2999], ["Mg", "2b", 0, 0.5, 0.5], ["Pt", "4g", 0, 0.2678, 0]], "relaxed_in": "r²SCAN", "starting_structure": "a calculated one from the Materials Project"}, "values": {"plasma_frequency_eV": 4.91, "rms_fermi_velocity_1e5_m_per_s": 6.95, "resistivity_times_mean_free_path_1e-16_ohm_m2": 15.2, "lowest_plasma_frequency_eV": 4.14, "highest_plasma_frequency_eV": 5.37, "resistivity_times_mean_free_path_along_best_axis_1e-16_ohm_m2": 13.1, "resistivity_times_mean_free_path_along_worst_axis_1e-16_ohm_m2": 20.5}, "ground_state": {"method": "r²SCAN", "program": "dft", "energy_above_hull_meV_per_atom": 0, "magnetic_order": "none"}, "notes_on_the_results": {"notes": ["The plasma frequency is 5.37 eV along b, 5.13 along a and 4.14 along c, with a root mean square of 4.91.", "The resistivity times λ is 13.1 × 10⁻¹⁶ Ω m² along b, 13.7 along a and 20.5 along c, with a harmonic mean of 15.2."]}, "run_times": {"this_property": ["r²SCAN single point with band energies, 3 runs (5 atoms, 576 k-points): from 12 s (bands at 320 k-points) to 32 s (bands at 298 k-points) on 4 vCPUs, summing to 66 s.", "BoltzTraP2, band interpolation and Boltzmann transport, 2 runs (5 atoms, 4 bands): 8 s (298 irreducible k-points) and 10 s (136 irreducible k-points) on 4 vCPUs (Intel Xeon).", "Together these used 5.6 vCPU-minutes."]}}